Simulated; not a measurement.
{"material": "amorphous Sb₂₅In₁₀Te₄₉Se₁₆", "family": "selector and phase-change alloys", "design": {"base": "Te", "second": "In", "second_percent": 10, "third": "Se", "third_percent": 16, "fourth": "Sb", "fourth_percent": 25}, "nominal_atomic_percent": {"In": 10.0, "Sb": 25.0, "Se": 16.0, "Te": 49.0}, "method": "One cell of this glass, which learned potentials quenched from the melt and DFT then relaxed. One cell's values scatter about the glass's. The melts were cooled under a load, which was chosen to bring six trial glasses near their measured densities. So fast a quench leaves more disorder than a real glass has, and the composition may really crystallise or unmix. The cells were relaxed in r²SCAN+rVV10 at one k-point, without spin, first by VASP and then more tightly by our DFT code, which moved this cell's atoms by up to 0.79 Å. The density, the neighbours, the spectrum and HSE06's levels are our DFT code's, of the cells as it left them. The moduli, the formation energy and any dielectric constant are VASP's, of the cells as VASP had left them. A cell counts as relaxed if no force is over 0.15 eV/Å. A learned potential proposes how the ions follow a strain or a field, and directions in which it slides are pinned. That can leave one cell's modulus a fifth too high. The moduli are Voigt's averages, an upper bound. Neighbours are counted within 0.4 Å of the sum of their covalent radii but not across four-membered rings, and their means are over the atoms. The mean bond length averages each kind of bond's median. The formation energy is from the elements' crystals and molecules, whose runs had their own cutoff and k-meshes, with no correction. The electrons' responses are plain r²SCAN's. The spectrum is our DFT code's, of independent electrons on a 2×2×2 mesh, with the empty bands raised by HSE06's shift. Tauc's line is fitted where α is 100,000 to 400,000 per cm. The index is at 1550 nm, from that spectrum alone. The index leaves out the defects' absorption, below the Tauc gap or under 0.25 eV in r²SCAN. From that cut up to the foot of the range of Tauc's fit, or to 0.2 eV above the cut if that is higher, ε₂ is capped by a curve of Tauc's form, (1 − cut/E)², which is scaled to meet the spectrum there, so that ε₂ falls to zero with no step. That shape is a choice. The cut, and the share of ε₂ that the cap keeps, are the whole glass's. A nearly gapless cell's index can be a fifth from the others'. In plain r²SCAN this cell's gap is 0.65 eV at Γ, but 0.43 eV on the spectrum's mesh, so a gap at Γ overstates its band gap.", "check_against_measurements": {"summary": "Against measurements on chalcogenide films and glasses, this method's mean error, and its root-mean-square error in a change, were: density 3% low and 4% (32 cases, and 1 with no value); Young's modulus 14% low and 20% (32 cases); index 7% high and 11% (18 cases); dielectric constant κ 4% high and 24% (8 cases, and 2 with no value); Tauc gap 22% low and 29% (27 cases). Over amorphous materials of all sorts, they were 1% high and 2% for 50 bond lengths, and 1% high and 13% for 53 coordination numbers. Between like materials the Tauc gap did no better than predicting no change. There were too few cases to judge dielectric constant κ. No formation energy or thermal conductivity was compared. The check didn't have the cap on the spectrum, or our DFT code's relaxation, spectra and levels, so the errors with those are untested.", "properties": {"density": {"bar": "met", "least_change_taken_as_resolved": "10%"}, "Young's modulus": {"bar": "missed, with an error in a change of 20%, against a bar of 13% and 44% for predicting no change", "least_change_taken_as_resolved": "22%"}, "refractive index": {"bar": "missed, with an error in a change of 11%, against a bar of 3.5% and 22% for predicting no change", "least_change_taken_as_resolved": "13%"}, "mean bond length": {"bar": "missed, with an error in a change of 2.7% among films, against a bar of 2% and 22% for predicting no change", "least_change_taken_as_resolved": "4%"}, "mean coordination number": {"bar": "missed, with an error in a change of 13% (15% among films), against a bar of 10% and 69% for predicting no change", "least_change_taken_as_resolved": "17%"}}, "failed": {"Tauc gap, between like materials": "an error in a change of 29%, against a bar of 9% and 24% for predicting no change"}}, "atoms_in_the_cell": {"In": 10, "Sb": 26, "Se": 16, "Te": 50}, "density_g_per_cm3": 5.701, "mean_coordination": 2.765, "mean_bond_length_angstrom": 2.808, "formation_energy_ev_per_atom": -0.118, "refractive_index": 4.005, "tauc_gap_ev": 0.813, "hse06_gap_between_levels_at_gamma_ev": 0.942, "failures": ["It gave no response to a field. As VASP had left it, its gap in r²SCAN is under 0.25 eV, which is too narrow for a finite field.", "It gave no elastic constants. They came out unstable, which this method's noise can cause."], "structure_from_the_learned_potential": {"cubic_cell_side_angstrom": 14.962, "positions_angstrom": {"In": [[9.098, 9.473, 8.637], [4.878, 4.267, 11.594], [4.596, 13.477, 7.642], [11.044, 2.986, 2.535], [5.238, 2.785, 2.569], [14.419, 12.709, 5.337], [6.333, 10.37, 5.533], [13.825, 6.685, 3.161], [1.605, 3.424, 4.338], [4.691, 12.071, 11.773]], "Sb": [[10.64, 14.826, 14.754], [13.817, 2.842, 12.511], [2.483, 2.583, 14.495], [1.209, 13.599, 13.704], [10.172, 13.756, 3.655], [10.037, 5.374, 7.19], [8.575, 4.422, 14.292], [5.499, 10.607, 1.562], [14.391, 1.291, 8.68], [2.703, 14.726, 4.396], [1.486, 7.265, 7.204], [7.392, 14.8, 9.978], [7.749, 14.07, 6.172], [0.986, 5.529, 10.565], [11.696, 9.642, 0.65], [2.029, 9.568, 13.488], [12.303, 9.736, 11.524], [10.665, 1.181, 10.903], [12.972, 3.648, 6.02], [2.189, 9.105, 4.023], [11.714, 12.978, 8.477], [12.138, 9.763, 5.916], [5.473, 7.545, 12.935], [3.848, 4.288, 7.401], [6.636, 6.637, 5.914], [7.027, 1.15, 13.226]], "Se": [[11.395, 2.558, 13.381], [9.178, 7.194, 5.594], [9.697, 0.043, 8.543], [9.334, 14.208, 12.405], [12.481, 6.155, 6.508], [7.831, 2.385, 10.953], [3.005, 11.854, 14.38], [9.978, 11.23, 6.851], [8.042, 0.615, 4.175], [14.551, 8.411, 4.904], [6.221, 0.71, 7.689], [5.043, 9.037, 3.741], [5.492, 12.84, 5.216], [13.912, 4.104, 3.51], [0.522, 1.032, 3.904], [5.772, 3.411, 13.924]], "Te": [[12.366, 11.451, 3.621], [4.738, 14.957, 12.017], [6.388, 8.886, 7.913], [6.966, 4.353, 7.468], [8.808, 10.537, 4.184], [8.715, 2.106, 0.96], [14.03, 11.047, 7.626], [0.924, 3.74, 7.179], [13.68, 5.583, 12.317], [13.15, 14.454, 10.713], [14.364, 12.776, 0.796], [7.778, 9.21, 12.876], [14.613, 9.483, 0.792], [2.025, 14.294, 7.165], [8.951, 13.05, 1.227], [4.272, 2.141, 5.133], [10.035, 11.209, 10.715], [0.289, 11.57, 11.835], [2.911, 6.21, 4.823], [9.884, 6.996, 9.695], [12.273, 12.426, 13.922], [6.723, 11.594, 13.686], [5.624, 0.28, 1.277], [11.109, 7.178, 2.348], [0.59, 8.35, 10.093], [11.196, 7.964, 13.408], [12.403, 3.205, 9.183], [7.241, 6.175, 1.117], [3.643, 6.613, 8.945], [7.28, 4.566, 3.348], [2.647, 5.567, 12.85], [2.587, 9.842, 6.7], [3.937, 9.261, 11.298], [12.24, 0.419, 2.431], [3.874, 8.509, 0.622], [14.723, 2.278, 0.16], [11.406, 5.0, 0.519], [1.369, 2.073, 10.871], [10.266, 3.036, 5.212], [6.743, 6.135, 10.787], [2.284, 12.438, 10.194], [2.974, 4.293, 1.733], [8.127, 9.483, 1.664], [6.29, 12.002, 9.29], [1.46, 12.115, 3.449], [2.882, 0.159, 1.094], [12.716, 14.769, 6.317], [0.18, 6.762, 0.724], [3.963, 2.393, 9.643], [12.68, 7.859, 9.438]]}}, "structure_relaxed_by_dft": {"cubic_cell_side_angstrom": 15.158, "positions_angstrom": {"In": [[9.085, 9.506, 8.781], [4.773, 4.235, 11.774], [4.756, 13.774, 7.657], [11.257, 2.893, 2.777], [5.31, 3.019, 2.586], [0.066, 13.011, 6.025], [6.494, 10.766, 5.621], [14.156, 6.73, 3.104], [1.58, 3.389, 4.226], [4.658, 12.201, 11.895]], "Sb": [[10.77, 0.003, 15.024], [13.995, 2.392, 12.911], [2.547, 2.492, 14.709], [0.988, 13.542, 13.719], [10.442, 13.319, 3.852], [10.115, 5.463, 7.327], [8.892, 4.772, 14.716], [5.545, 10.935, 1.538], [14.588, 1.287, 8.79], [2.885, 14.958, 4.171], [1.48, 7.423, 7.297], [7.458, 14.966, 10.292], [8.036, 14.629, 6.392], [0.811, 5.33, 10.753], [11.859, 9.566, 0.614], [2.165, 9.654, 13.656], [12.378, 9.706, 11.732], [10.634, 1.2, 11.113], [13.127, 3.747, 6.268], [2.114, 9.491, 4.109], [11.915, 13.361, 8.461], [12.437, 9.852, 6.046], [5.497, 7.595, 12.973], [3.813, 4.467, 7.276], [6.566, 6.942, 5.811], [7.179, 1.301, 13.576]], "Se": [[11.55, 2.389, 13.969], [9.195, 7.198, 5.67], [9.907, 0.221, 8.707], [9.543, 14.361, 12.387], [12.467, 6.247, 6.48], [8.119, 2.402, 11.198], [3.007, 12.021, 14.426], [10.114, 11.166, 6.954], [8.207, 1.195, 4.456], [14.758, 8.549, 4.857], [6.32, 0.815, 7.942], [5.089, 9.574, 3.809], [5.899, 13.323, 5.259], [13.999, 4.166, 3.576], [0.629, 0.929, 3.75], [5.834, 3.488, 14.091]], "Te": [[12.595, 11.464, 3.665], [5.048, 0.001, 12.179], [6.391, 9.095, 7.908], [6.693, 4.495, 7.163], [9.092, 10.543, 4.534], [8.815, 2.467, 1.16], [14.167, 11.168, 7.89], [0.694, 3.728, 7.019], [13.73, 5.128, 12.548], [13.358, 14.552, 10.609], [14.42, 12.842, 0.733], [7.809, 9.231, 12.943], [14.742, 9.578, 0.639], [2.199, 14.728, 7.095], [9.009, 12.889, 1.402], [4.3, 2.147, 5.08], [10.199, 11.196, 10.784], [0.351, 11.491, 11.834], [3.016, 6.246, 4.976], [9.906, 7.01, 9.733], [12.487, 13.184, 13.918], [6.838, 11.685, 13.661], [5.901, 0.521, 1.353], [11.343, 7.385, 2.453], [0.481, 8.205, 10.314], [11.329, 7.861, 13.608], [12.73, 3.341, 9.195], [7.328, 6.538, 1.141], [3.541, 6.61, 9.044], [7.216, 4.952, 3.385], [2.524, 5.497, 12.975], [2.648, 9.969, 6.818], [3.942, 9.376, 11.384], [12.282, 0.244, 2.358], [4.001, 8.78, 0.642], [15.044, 1.927, 0.311], [11.582, 5.11, 0.775], [1.342, 1.935, 10.992], [10.331, 2.491, 5.43], [6.645, 6.077, 10.899], [2.239, 12.92, 10.451], [2.954, 4.311, 1.677], [8.364, 10.165, 1.583], [6.283, 12.252, 9.395], [1.253, 12.199, 3.578], [3.201, 0.061, 1.022], [13.076, 14.86, 6.234], [0.144, 6.831, 0.615], [3.842, 2.477, 9.732], [12.816, 7.827, 9.694]]}}, "structure_as_vasp_had_left_it": {"cubic_cell_side_angstrom": 15.15, "positions_angstrom": {"In": [[9.168, 9.701, 8.632], [4.847, 4.27, 11.827], [4.774, 13.633, 7.631], [11.103, 2.846, 2.67], [5.343, 2.824, 2.595], [0.039, 13.066, 6.142], [6.573, 10.708, 5.424], [14.051, 6.778, 3.151], [1.617, 3.522, 4.326], [4.659, 12.218, 11.936]], "Sb": [[10.898, 14.921, 14.896], [13.999, 2.689, 12.847], [2.463, 2.469, 14.78], [1.131, 13.657, 13.596], [10.567, 13.689, 3.717], [10.141, 5.454, 7.302], [8.564, 4.525, 14.489], [5.467, 10.814, 1.585], [14.466, 1.212, 8.901], [2.888, 15.016, 4.315], [1.528, 7.479, 7.406], [7.469, 14.89, 10.223], [8.052, 14.558, 6.377], [0.956, 5.422, 10.764], [11.891, 9.682, 0.659], [2.071, 9.657, 13.581], [12.461, 9.686, 11.709], [10.691, 1.213, 11.17], [13.179, 3.743, 6.207], [1.888, 9.541, 4.116], [11.852, 13.162, 8.644], [12.23, 10.04, 5.927], [5.518, 7.674, 12.98], [3.844, 4.485, 7.319], [6.655, 6.872, 5.742], [7.15, 1.088, 13.513]], "Se": [[11.543, 2.522, 13.67], [9.264, 7.128, 5.557], [9.824, 0.049, 8.766], [9.437, 14.389, 12.595], [12.516, 6.23, 6.518], [8.007, 2.313, 11.217], [3.007, 11.996, 14.376], [10.085, 11.441, 6.832], [8.187, 1.198, 4.481], [14.674, 8.563, 4.957], [6.321, 0.727, 7.967], [4.993, 9.473, 3.789], [5.89, 13.279, 5.208], [14.104, 4.205, 3.661], [0.659, 1.038, 3.889], [5.94, 3.427, 14.155]], "Te": [[12.612, 11.679, 3.599], [4.897, 15.139, 12.129], [6.474, 9.098, 7.755], [6.738, 4.492, 7.223], [9.039, 10.505, 4.088], [8.814, 2.126, 0.926], [14.11, 11.088, 7.86], [0.687, 3.641, 7.185], [13.812, 5.418, 12.459], [13.217, 14.557, 10.873], [14.564, 12.9, 0.629], [7.863, 9.312, 12.931], [14.828, 9.586, 0.738], [2.23, 14.736, 7.203], [9.057, 13.324, 1.316], [4.397, 2.136, 5.196], [10.24, 11.231, 10.832], [0.276, 11.586, 11.818], [3.052, 6.163, 4.998], [9.922, 7.169, 9.622], [12.401, 12.417, 14.113], [6.882, 11.737, 13.706], [5.736, 0.289, 1.323], [11.291, 7.259, 2.454], [0.531, 8.298, 10.25], [11.295, 7.979, 13.632], [12.577, 3.23, 9.257], [7.275, 6.344, 1.119], [3.699, 6.692, 9.038], [7.335, 4.702, 3.325], [2.62, 5.584, 13.033], [2.642, 10.002, 6.799], [3.974, 9.419, 11.347], [12.463, 0.33, 2.385], [3.882, 8.72, 0.586], [14.914, 2.179, 0.326], [11.462, 5.0, 0.763], [1.343, 2.072, 11.054], [10.334, 2.512, 5.397], [6.781, 6.08, 11.001], [2.248, 12.805, 10.341], [3.042, 4.265, 1.735], [8.294, 10.024, 1.412], [6.313, 12.13, 9.388], [1.216, 12.283, 3.669], [2.989, 0.029, 1.099], [12.99, 14.842, 6.436], [0.146, 6.827, 0.691], [3.875, 2.499, 9.805], [12.822, 7.83, 9.622]]}}, "run_times": ["melt and quench on a learned NEP in LAMMPS, and an anneal on PET-MAD-S 1.6, 6 runs (98 to 102 atoms): 945 to 1,541 s each on 4 vCPUs (AMD EPYC).", "r²SCAN+rVV10 relaxation in our DFT code, 6 runs (98 to 102 atoms): 111 to 250 s each on 8 vCPUs (AMD EPYC, Intel Xeon).", "r²SCAN optical spectrum and HSE06 levels in our DFT code, 6 runs (98 to 102 atoms): 133 to 241 s each on 16 vCPUs (AMD EPYC, Intel Xeon)."]}